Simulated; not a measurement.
{"formula": "Ni2O(BO3)", "space_group": "Pnma", "property": "magnetic ground state among collinear orders", "method": {"name": "r²SCAN+U (U = 2.4 eV on Ni)", "program": "dft", "known_error": "On oxides and halides with a U in our tests, it told rightly whether a magnet has a net moment or is an antiferromagnet in 158 of 184, missed measured ordered moments by 0.3 μB on average, and gave an order to 10 of 11 that really have none. Its competing phases and elements may have used any of our builds. Put on one zero, their energies agreed within 0.13 meV per atom in nine of ten, but about one magnetic run in fifty ended in another state."}, "notes": ["The moments are spins alone, and a site's is that within a sphere whose radius is about 0.4 of its atom's shortest bond.", "A label such as Ni1 counts that element's sites, in the structure's order.", "In our tests on oxides of divalent Mn or Ni, the gap in r²SCAN with a U was mostly too narrow, by up to 1.8 eV."], "caution": "Some of these results are doubtful; see the notes after them.", "values": {"magnetic_order": "antiferromagnetic", "kind_of_order_is_decided_in_this_method": true, "net_moment_μB_per_formula_unit": 0.0, "site_moments_μB": {"Ni1": [1.61, -1.61], "Ni2": [1.25, -1.25], "O1": [0.25, -0.25]}, "list_of_orders": [{"order": "spins opposed in all of the Ni2–Ni2 pairs at 2.93 Å, none of the Ni1–Ni1 pairs at 3.06 Å, none of the Ni1–Ni2 pairs at 3.11 Å and all of the Ni2–Ni2 pairs at 5.67 Å", "energy_meV_per_magnetic_atom": -2.8}, {"order": "parallel spins", "energy_meV_per_magnetic_atom": 0}, {"order": "the ground state's order (spins opposed in half of the Ni2–Ni2 pairs at 2.93 Å, all of the Ni1–Ni1 pairs at 3.06 Å, half of the Ni1–Ni2 pairs at 3.11 Å and all of the Ni2–Ni2 pairs at 5.67 Å)", "energy_meV_per_magnetic_atom": 1.3}]}, "structure": {"cell": {"a": 9.103, "b": 3.056, "c": 9.162}, "sites": [["Ni", "4c", 0.1116, 0.25, 0.1951], ["Ni", "4c", 0.1217, 0.25, 0.5631], ["B", "4c", 0.1581, 0.25, 0.8735], ["O", "4c", 0.0125, 0.25, 0.3877], ["O", "4c", 0.0108, 0.25, 0.8706], ["O", "4c", 0.2355, 0.25, 0.004], ["O", "4c", 0.2367, 0.25, 0.7434]], "relaxed_in": "r²SCAN+U (U = 2.4 eV on Ni)", "starting_structure": "a calculated one from the Alexandria database"}, "ground_state": {"method": "r²SCAN+U", "program": "dft", "energy_above_hull_meV_per_atom": 10}, "notes_on_the_results": {"notes": ["By their coarse meshes of k-points, the list's energies can be several meV off.", "Spins are opposed in half of the Ni2–Ni2 pairs at 2.93 Å and in all of the Ni1–Ni1 pairs at 3.06 Å.", "This is the lowest state found from 55 collinear starts. The list's distances and energies, per Ni, are from rougher runs with fewer k-points, on the structure to which parallel spins first relaxed. With the two compared states relaxed and with the full k-points, this state lies 11.1 meV per Ni below parallel spins. The order that is lowest in the list ends 12.6 meV per Ni above this one. It seems to lack the change of structure that this one has. So that difference may be no coupling of the spins, and the pattern of the opposed spins is in doubt. The list leaves out further states, from +3.8 up. In the list, the state at 0 is a metal.", "Parallel spins gain 5.0 meV per Ni by a distortion that changes the crystal's symmetry, to which an opposed order led, and the comparison allows for that.", "In its magnetic order, a distortion strains the crystal by up to 2.0% and shifts atoms by up to 0.08 Å, which is averaged out in the structure that is given. Before that averaging, Ni2 has 6 O at 1.89 to 2.18 Å; Ni1 has 6 O at 1.97 to 2.13 Å.", "The electrons with a U may settle in several states, and this is the lowest that a search found in this cell."]}}